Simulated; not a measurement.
{"formula": "Ag2V3SbS6", "space_group": "Amm2", "property": "orbital make-up of the electronic states", "method": {"name": "r²SCAN, with Löwdin's projections of the states", "program": "our DFT code", "known_error": "In our tests on 61 crystals, our DFT code and VASP agreed within 0.05 eV on a centre and 1 point on a share nine times in ten, but another choice of orbitals often changes a share by 10 to 60% of itself, and typically moves a centre by 0.1 eV, or by 0.3 for an early metal's d and 0.7 for a metal's p."}, "notes": ["Our DFT code projects the states on free atoms' orbitals, made orthogonal by Löwdin's method, and our own script averages over energy, so counts and shares are approximate.", "A shell's centre is the mean energy of the middle 80% of its filled states, over all its element's atoms, and its marks are the means around their 10% and 90% points. Its count includes its share of the bonds, so a formally empty shell has one too.", "Energies are from the Fermi level, and states are counted down to −12 eV, or −17 for V 3d, Sb 5s, Sb 5p and S 3p. A shell may have gaps between its marks, so its centre is a mean and needn't be a level. Weight in a distant band can pull a mark far out, and the centre too.", "Densities of states are of both spins, and are converged to about 5%, except beside narrow peaks and in dips. Those at the Fermi level are averaged over about 0.1 eV, so beside a steep edge they take in its tail.", "The rest of the states lies in shells that aren't named, such as most elements' outer s, or in no orbital, as between the atoms. Most metals' empty p shells aren't projected on, so their neighbours' counts and shares take in part of that weight.", "These states are calculated without spin–orbit coupling, which would split Sb 5p.", "The remaining notes are on the crystal's structure and ground state.", "Without a U, r²SCAN can turn an insulating sulfide or selenide with moments into a metal, as r²SCAN did GaV₄S₈ in our tests, though most such metals had no gap in HSE06 either."], "caution": "The crystal's structure or ground state is in some doubt; see the notes after the results.", "structure": {"cell": {"a": 8.123, "b": 9.507, "c": 5.522}, "sites": [["Ag", "4d", 0, 0.1731, 0], ["V", "2b", 0.5, 0, 0.1184], ["V", "4e", 0.5, 0.1697, 0.6291], ["Sb", "2a", 0, 0, 0.4547], ["S", "4c", 0.3274, 0, 0.4576], ["S", "8f", 0.3189, 0.1669, 0.9601]], "relaxed_in": "r²SCAN", "starting_structure": "a calculated one, made by putting other elements into a structure from the Materials Project or the Crystallography Open Database and relaxing it with the learned potential PET-OMat"}, "values": {"filled_shells": {"Ag 4d": {"electrons_per_atom": 9.8, "centre_eV": -4.03, "lower_mark_eV": -5.0, "upper_mark_eV": -2.9}, "V 3d": {"electrons_per_atom": 3.9, "centre_eV": -2.43, "lower_mark_eV": -7.0, "upper_mark_eV": -0.3}, "Sb 5s": {"electrons_per_atom": 1.8, "centre_eV": -8.52, "lower_mark_eV": -10.5, "upper_mark_eV": -2.8}, "Sb 5p": {"electrons_per_atom": 3.4, "centre_eV": -2.34, "lower_mark_eV": -6.5, "upper_mark_eV": -0.3}, "S 3p": {"electrons_per_atom": 4.5, "centre_eV": -3.95, "lower_mark_eV": -6.2, "upper_mark_eV": -1.8}}, "states_at_the_fermi_level_per_eV_per_atom": 0.55, "mean_states_per_eV_per_atom_in_ranges_from_the_fermi_level": {"−1.5 to 0 eV": 0.48, "−0.3 to 0 eV": 0.58, "0 to 0.3 eV": 0.39, "0 to 1.5 eV": 0.25}, "shares_at_the_fermi_level_percent": {"V 3d": 55, "Sb 5p": 16, "S 3p": 15, "Ag 4d": 6, "the rest": 6}, "states_at_the_fermi_level_per_eV_per_atom_of_its_element": {"Ag 4d": 0.21, "V 3d": 1.22, "Sb 5s": 0.031, "Sb 5p": 1.08, "S 3p": 0.17}}, "ground_state": {"method": "r²SCAN", "program": "our DFT code", "energy_above_hull_meV_per_atom": 57, "magnetic_order": "antiferromagnetic", "kind_of_order_is_decided_in_this_method": false}, "notes_on_the_results": {"notes": ["Within 1.5 eV of the Fermi level the density of states, per eV and atom and averaged over about 0.1 eV, is highest (0.78) at −0.40 eV. It stays above half of that from −0.88 to +0.13 eV. Unaveraged, it is under 0.002, as in a gap or a very light band, from about +0.67 to +1.07 eV.", "The remaining notes are on the crystal's structure and ground state.", "The crystal's relaxation began in space group P-62m with 12 atoms in the primitive cell, and didn't keep that symmetry.", "The magnetic order is undecided, since the lowest states are too close to rank with confidence. DFT often gives a metal weak moments that the real one lacks, so this one's may not be real."]}, "run_times": {"this_property": ["Our DFT code, r²SCAN single point with density of states (24 atoms, 140 k-points, 672-point k-mesh for the density of states, spin-polarised): 7.9 min on 16 vCPUs (AMD EPYC)."]}}